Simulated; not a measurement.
{"formula": "Cs2BaCu3F12", "space_group": "C2/m", "property": "relaxed structure and formation energy", "method": {"name": "r²SCAN", "program": "dft", "known_error": "On oxides and halides in our tests, it missed measured formation enthalpies by 0.07 eV per atom and volumes by 1% on average. Its competing phases and elements may have used any of our builds. Put on one zero, their energies agreed within 0.13 meV per atom in nine of ten, but about one magnetic run in fifty ended in another state."}, "notes": ["A learned potential took the relaxation's first steps, and DFT finished it. No distortion of lower symmetry was looked for, except any that an order of spins or orbitals brings, so the crystal may be unstable against one.", "The hull is built from a list of measured and predicted phases of these elements, in the same method. Most of those were relaxed by a learned potential and then loosely by DFT, which in a few left the potential's cell as it was.", "In our tests the cohesive energies of 22 transition metals missed by 0.4 eV per atom on average, and a compound carries its elements' errors in proportion.", "The states at the Fermi level are averaged over about 0.1 eV.", "A label such as Cu1 counts that element's sites, in the structure's order.", "The formation energy is relative to bcc Cs, bcc Ba, fcc Cu and F₂ molecules.", "Our list of phases has no other structure of this formula, so none was compared.", "Without a U, r²SCAN can turn an insulating oxide or halide with moments into a metal.", "r²SCAN can give a metal moments that are too large, or that the real one lacks, and can choose the wrong order."], "caution": "Some of these results are doubtful; see the notes after them.", "values": {"formation_energy_eV_per_atom": -2.509, "energy_above_hull_meV_per_atom": 6, "cohesive_energy_eV_per_atom": 3.93, "band_gap_eV": 0.0, "states_at_fermi_level_per_eV_per_atom": 0.2, "unenhanced_sommerfeld_coefficient_mJ_per_K2_per_mol_of_atoms": 0.48, "density_g_per_cm3": 4.72, "volume_Å3_per_atom": 16.05, "magnetic_order": "antiferromagnetic", "kind_of_order_is_decided_in_this_method": false, "net_moment_μB_per_formula_unit": 0.0, "dimensions_of_bonding": 3, "is_polar": false, "nearest_neighbours_Å": {"Cu–F": 1.86, "Ba–F": 2.63, "Cs–F": 2.92}, "neighbours": {"Cs": "11 F at 2.92 to 3.55 Å [2 more F at 3.79 Å]", "Ba": "8 F (2 at 2.63, 4 at 2.64 and 2 at 2.97 Å) [4 more F at 3.28 Å]", "Cu1 and Cu2": "6 F at 1.86 to 2.00 Å [CuF₆ octahedron, angles 87 to 93°]", "F1": "1 Cu at 1.87 Å, 1 Ba at 2.63 Å and 1 Cs at 2.96 Å", "F2": "2 Cu at 2.00 Å (141° apart), 1 Ba at 2.97 Å and 2 Cs at 3.29 and 3.41 Å", "F3": "2 Cu at 1.93 and 1.94 Å (147° apart) and 2 Cs at 3.17 and 3.55 Å", "F4": "1 Cu at 1.86 Å, 1 Ba at 2.64 Å and 2 Cs at 2.92 and 3.37 Å"}, "shortest_distances_of_other_pairs_Å": {"Ba–Cu": 3.66, "Cu–Cu": 3.71, "Cs–Cs": 3.93}, "lowest_mixture_of_other_formulas": [{"formula": "CsCu2F6", "space_group": "I4_1/amd", "share_of_atoms": 0.455, "formation_energy_eV_per_atom": -2.14, "structure_is_from": "the Materials Project"}, {"formula": "Ba3Cu2F12", "space_group": "Pnnm", "share_of_atoms": 0.258, "formation_energy_eV_per_atom": -3.083, "structure_is_by_analogy": true}, {"formula": "Cs2CuF5", "space_group": "P4/mmm", "share_of_atoms": 0.242, "formation_energy_eV_per_atom": -2.442, "structure_is_from": "Alexandria"}, {"formula": "Ba2CuF6", "space_group": "Cmce", "share_of_atoms": 0.045, "formation_energy_eV_per_atom": -3.434, "structure_is_from": "the Materials Project"}], "energy_above_that_mixture_meV_per_atom": 6}, "structure": {"cell": {"a": 12.573, "b": 7.539, "c": 7.476, "beta": 125.39}, "sites": [["Cs", "4i", 0.4035, 0, 0.6331], ["Ba", "2a", 0, 0, 0], ["Cu", "2c", 0, 0, 0.5], ["Cu", "4e", 0.25, 0.25, 0], ["F", "4i", 0.1192, 0, 0.4277], ["F", "4i", 0.2664, 0, 0.1019], ["F", "8j", 0.0945, 0.1844, 0.717], ["F", "8j", 0.1422, 0.2886, 0.0908]], "relaxed_in": "r²SCAN", "before_relaxation": {"source": "a calculated one from the Alexandria database", "space_group": "R-3m", "cell": {"a": 7.634, "c": 17.946}, "sites": [["Cs", "6c", 0, 0, 0.3904], ["Ba", "3a", 0, 0, 0], ["Cu", "9d", 0.5, 0, 0.5], ["F", "18h", 0.1232, 0.8768, 0.151], ["F", "18h", 0.1497, 0.8503, 0.729]]}}, "notes_on_the_results": {"notes": ["The crystal's relaxation began in space group R-3m with 18 atoms in the primitive cell, and didn't keep that symmetry.", "Through its 8 F, Ba shares edges with 4 Cu, and corners with 2 Cu. Through its 6 F, Cu1 shares corners with 2 Ba and 4 Cu (Cu–F–Cu 147°). Through its 6 F, Cu2 shares edges with 2 Ba, and corners with 4 Cu (Cu–F–Cu 141 to 147°). That count leaves out Cs.", "The magnetic order is undecided, since the lowest states are too close to rank with confidence.", "A non-collinear magnetic order, of which none was calculated, is likely to be lower.", "Its Fermi level lies about 0.5 eV above a gap of about 0.4 eV, with 2 electrons between them for every 36 atoms."]}, "run_times": {"relaxation_and_ground_state": ["The learned potential PET-MAD, first guess at the structure, which DFT may not use (18 atoms): 12 s on 4 vCPUs (AMD EPYC).", "r²SCAN single point, 3 runs (18 atoms): from 9 s (4×4×4 k-mesh, light settings) to 25 s (50 k-points, spin-polarised) on 4 vCPUs (Intel Xeon), summing to 49 s.", "r²SCAN single point, 10 runs (spin-polarised): from 11 s (36 atoms, 32 k-points, light settings) to 81 s (36 atoms, 200 k-points) on 16 vCPUs, summing to 5.7 min.", "r²SCAN relaxation, 3 runs (spin-polarised): from 18 s (18 atoms, 5×5×5 k-mesh, 6 steps) to 3.9 min (36 atoms, 108 k-points, 9 steps) on 16 vCPUs (Intel Xeon), summing to 5.7 min.", "r²SCAN single point with band energies (36 atoms, 200 k-points, bands at 149 k-points, spin-polarised): 4.7 min on 16 vCPUs (Intel Xeon).", "Together these used 4.3 vCPU-hours."]}}